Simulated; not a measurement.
{"formula": "La5Ir2", "space_group": "C2/c", "property": "surface energy and work function", "of": {"face": "(1 0 0)", "termination": "La, with Ir at 1.75 Å beneath it as cut"}, "method": {"name": "r²SCAN on a slab", "program": "dft", "known_error": "In our r²SCAN tests on four faces of Fe and Ni, work functions were 0.25 to 1.0 eV too low, and Fe's mean surface energy matched measurement; other magnets' are untested."}, "notes": ["Those differ slightly, which adds to the error of any difference between the runs, and can by itself fail a check.", "The slab was started in the crystal's magnetic order, and no other was tried at the face.", "The surface stress is rough: in our test on one face of a metal, it went from 0.8 to 1.9 N/m with the mesh and the thickness.", "The cut breaks 27.7 La–La (3.70 to 3.87 Å) and 7.9 La–Ir (3.32 Å) bonds per nm², for the two new faces together.", "The slab is bare and stoichiometric. A learned potential (PET-OMat) chose its cut and starting positions, from which r²SCAN relaxed it. A reconstruction may have been missed, and no other thickness was tried.", "The values leave out spin–orbit coupling."], "caution": "The crystal's structure or ground state is in some doubt; see the notes after the results.", "values": {"surface_energy_J_per_m2": 0.75, "work_function_eV": 2.54, "tensile_surface_stress_averaged_over_directions_N_per_m": 0.8, "outer_atoms_move_out_from_slab_middle_A": {"La": -0.14}}, "structure": {"cell": {"a": 17.014, "b": 6.845, "c": 7.393, "beta": 94.97}, "sites": [["La", "4e", 0, 0.0736, 0.25], ["La", "8f", 0.0912, 0.3935, 0.9095], ["La", "8f", 0.2157, 0.064, 0.3294], ["Ir", "8f", 0.1126, 0.2097, 0.5812]], "relaxed_in": "r²SCAN", "starting_structure": "a calculated one from the Materials Project", "slab": {"atoms": 28, "thickness_A": 17.0, "surface_cell": {"a": 6.84, "b": 7.39, "gamma": 90.0}}}, "ground_state": {"method": "r²SCAN", "program": "dft", "energy_above_hull_meV_per_atom": 0, "magnetic_order": "ferromagnetic", "kind_of_order_is_decided_in_this_method": false}, "notes_on_the_results": {"notes": ["The remaining notes are on the crystal's structure and ground state.", "The magnetic order is undecided, since the lowest states are too close to rank with confidence. DFT often gives a metal weak moments that the real one lacks, so this one's may not be real."]}, "run_times": {"this_property": ["The learned potential PET-OMat, first guess at the structure, which DFT may not use (14 atoms): 8 s on 4 vCPUs (Intel Xeon).", "The learned potential PET-OMat, screening and relaxations of candidate slabs, 3 runs (at most 96 atoms): from 43 s (1 face) to 3.1 min (15 faces) on 16 vCPUs (Intel Xeon), summing to 4.7 min.", "r²SCAN relaxation in a fixed cell, 2 runs (28 atoms, spin-polarised, cell with vacuum): 3.5 min (30 k-points, 5 steps) and 8.7 min (24 k-points, 6 steps) on 16 vCPUs (AMD EPYC).", "r²SCAN single point, 4 runs (spin-polarised): from 3.8 min (14 atoms, 8×8×8 k-mesh) to 12 min (28 atoms, 48 k-points, cell with vacuum) on 16 vCPUs (AMD EPYC), summing to 30 min.", "r²SCAN single point, 2 runs (spin-polarised): 5.1 min (28 atoms, 264 k-points) and 11 min (56 atoms, 24 k-points, cell with vacuum) on 32 vCPUs (AMD EPYC).", "r²SCAN relaxation in a fixed cell (56 atoms, 12 k-points, spin-polarised, cell with vacuum, 7 steps): 97 min on 16 vCPUs (AMD EPYC).", "Together these used 47 vCPU-hours.", "These runs were for 3 cuts of its faces together."]}}